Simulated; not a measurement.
{"material": "I4/mmm NbGa₃(001) on Pm-3m TbMg(100)", "family": "joints between two conductors", "design": {"substrate": "TbMg", "film": "NbGa3", "fit": 1}, "method": "One abrupt interface between two stoichiometric slabs in vacuum, at 0 K, with the film strained to the substrate. Indices are on the axes of each space group's standard setting. Each crystal was relaxed beforehand in r²SCAN+rVV10 in VASP. The learned potential PET-MAD ranked its faces and endings, and with D3 chose the arrangement, and but for magnetic metals and some other magnets set the film's thinning and inner displacements and each slab's far face, which DFT holds as they are. r²SCAN+rVV10 in our DFT code (PAW, 480 eV, dipole correction) relaxed up to 6 Å on each side of the interface, and the same atoms of each slab alone, for up to three pairs of endings. The values are those of the pair with the highest work of separation less the cost of its two cuts, which is the potential's less what the bare slabs gain in DFT.", "check_against_measurements": {"summary": "The works were compared with published values for 30 pairs. The 6 pairs of solid elements, whose values rest on estimated surface energies, were 0.27 J/m² off (root mean square), but the 24 of a metal on a carbide, nitride or boride, mostly measured as liquid drops and then raised by 28% (the median by which the solid metals' calculated surface energies exceed their liquids' measured surface tensions), were 1.3 J/m² too high on average, and their differences hardly beat predicting none (1.15 against 1.26 J/m²). The work functions of 41 faces, nearly all of elements, were 0.31 eV off, and 0.11 eV too low on average. Works between other compounds, and the distance, are unchecked. About a fifth of the library was added after this comparison: most of its magnets, ordered alloys and semimetals, every crystal of over 24 atoms, and those with Pr, Nd or a noble gas.", "properties": {"work of separation": {"bar": "missed, with an error in a change of 1.18 J/m², against a bar of 0.45 and 1.44 for predicting no change", "least_change_taken_as_resolved": "1.45 J/m²"}, "contact potential": {"bar": "missed, with an error in a change of 0.41 eV, against a bar of 0.30 and 0.82 for predicting no change", "least_change_taken_as_resolved": "0.45 eV"}}}, "known_limit": "Where our DFT code holds a lanthanide's 4f shell in the core, it uses pslibrary's PAW files with an added f projector. That projector was set by agreement with VASP, so a repeat in VASP isn't wholly independent.", "warnings": ["The 4f electrons of Tb are held in the core, as for a trivalent atom, by pslibrary's PAW files with an added f projector that was set by agreement with VASP.", "Nothing tests how far the two crystals would react in time, or whether this interface could be grown. Other faces, endings or oxygen contents can give very different values."], "substrate": {"formula": "TbMg", "space_group": "Pm-3m", "lattice_lengths_A": [3.788, 3.788, 3.788], "face": "(100)", "cells_in_the_ending": 1, "outer_planes_before_relaxing": "Tb, Mg at 1.9 Å", "on_the_relaxed_bare_face": "each element's outermost atom lies at a depth of 0.0 Å for Tb and 1.8 Å for Mg", "bare_work_function_eV": 2.9}, "film": {"formula": "NbGa3", "space_group": "I4/mmm", "lattice_lengths_A": [3.779, 3.779, 8.69], "face": "(001)", "cells_in_the_ending": 1, "outer_planes_before_relaxing": "Ga₂, NbGa at 2.2 Å", "on_the_relaxed_bare_face": "each element's outermost atom lies at a depth of 0.0 Å for Ga and 2.3 Å for Nb", "note": "The lattice lengths are the unstrained crystal's, and the bare levels the strained film's.", "bare_work_function_eV": 4.65}, "fit": "1 cell of NbGa₃(001) on 1 of TbMg(100), with [010] along [010], in 14.4 Å² and 20 atoms; the film is strained by +0.2% and +0.2% in the plane and −0.1% along its normal", "values": {"work_of_separation_J_per_m2": 3.13, "shortest_distance_across_A": 2.92, "contact_potential_eV": 1.75}, "standard_errors": {}, "definitions": {"work_of_separation_J_per_m2": "The energy to part the interface into two relaxed slabs, with the film still strained.", "shortest_distance_across_A": "The shortest distance between an atom of the substrate and one of the film.", "contact_potential_eV": "The film's work function less the substrate's, on the bare faces that join."}, "search": ["the learned potential PET-MAD, with D3's dispersion, relaxed 32 placings of 4 pairs of endings, and has a work of separation of 3.23 J/m² for this one", "TbMg ends, before relaxing and in one cell of its face, in Tb, Mg at 1.9 Å", "NbGa₃ ends, before relaxing and in one cell of its face, in Ga₂, NbGa at 2.2 Å", "the potential has no spin, and was given Y in place of Tb"], "other_endings": ["in the same DFT with NbGa₃ ending in NbGa, Ga₂ at 2.2 Å, which ranks 1.00 J/m² behind: contact potential +1.48 eV and work of separation 2.15 J/m², with a bare work function of 4.38 eV for NbGa₃ and Ga–Tb nearest across (its joined cell's furthest atom, of Ga, moved 0.19 Å)", "in the same DFT with TbMg ending in Mg, Tb at 1.9 Å and NbGa₃ ending in NbGa, Ga₂ at 2.2 Å, which ranks 1.21 J/m² behind: contact potential +0.79 eV and work of separation 1.93 J/m², with a bare work function of 3.59 eV for TbMg, a bare work function of 4.38 eV for NbGa₃ and Ga–Mg nearest across (its joined cell's furthest atom, of Ga, moved 0.35 Å)"], "bonding": "shortest distance across 2.92 Å (Ga–Tb, the film's atom first); contacts within 1.17 times their covalent radii and 0.7 Å of both atoms' shortest: Ga–Tb 27.9 per nm² at 2.92 Å", "structure": {"cell_A": [[3.788, 0.0, 0.0], [0.0, 3.788, 0.0], [0.0, 0.0, 40.32]], "symbols": "Mg Tb Mg Tb Mg Tb Mg Tb Nb Ga Ga Ga Nb Ga Ga Ga Nb Ga Ga Ga", "substrate_atoms": 8, "positions_from_the_learned_potential_A": [[1.89, 1.89, 6.74], [3.79, 3.79, 8.69], [1.9, 1.89, 10.61], [0.0, 0.0, 12.49], [1.89, 1.89, 14.38], [3.79, 3.79, 16.26], [1.89, 1.89, 18.13], [3.78, 3.79, 20.15], [3.78, 3.78, 33.1], [1.89, 1.88, 33.58], [1.89, 3.78, 31.06], [3.78, 1.89, 31.06], [1.89, 1.89, 28.81], [3.78, 3.78, 28.95], [3.78, 1.88, 26.7], [1.89, 3.78, 26.7], [3.78, 3.79, 24.52], [1.89, 1.89, 24.52], [1.89, 3.79, 22.42], [3.78, 1.89, 22.42]], "relaxed_positions_A": [[1.89, 1.89, 6.74], [3.79, 3.79, 8.69], [1.9, 1.89, 10.61], [0.0, 0.0, 12.49], [1.89, 1.89, 14.38], [3.79, 3.79, 16.26], [1.89, 1.89, 18.1], [3.78, 3.79, 20.16], [3.79, 3.78, 33.15], [1.9, 1.89, 33.64], [1.89, 3.79, 31.12], [3.78, 1.89, 31.12], [1.89, 1.89, 28.87], [3.79, 3.78, 29.01], [3.78, 1.89, 26.74], [1.89, 3.79, 26.74], [3.78, 3.79, 24.5], [1.89, 1.89, 24.49], [1.89, 3.79, 22.38], [3.78, 1.89, 22.38]], "largest_force_eV_per_A": 0.031}, "run_times": ["structure search with the learned potential PET-MAD and D3 (20 atoms): 58 s on 16 vCPUs (AMD EPYC).", "r²SCAN+rVV10 relaxation of a slab in our DFT code, 7 runs (8 to 20 atoms): 22 to 71 s each on 16 vCPUs (AMD EPYC, Intel Xeon).", "r²SCAN+rVV10 single point of a slab in our DFT code, 7 runs (8 to 20 atoms): 8 to 50 s each on 16 vCPUs (AMD EPYC, Intel Xeon)."]}